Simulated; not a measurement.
{"formula": "NaSr3UO6", "space_group": "R-3c", "property": "Bader charges", "method": {"name": "r²SCAN+U (U = 1 eV on uranium), with Bader's analysis of the density", "program": "our DFT code", "known_error": "In our tests on over 100 crystals, our DFT code's and VASP's mean charges of an element differed by 0.01 e in the median, and by about 0.3 e at most, in perchlorates, where our DFT code's match a calculation with all the electrons."}, "notes": ["A Bader charge is not an oxidation state: in a salt it's usually smaller, and in an alloy it also counts how the atoms share the space.", "Our own script averages the atoms' charges, and gives any maximum of the density on a bond between two like atoms of a non-metal or metalloid to those atoms.", "The values leave out spin–orbit coupling.", "The remaining notes are on the crystal's structure and ground state.", "The ground state's moments on uranium are the spins alone, without the orbital moments that spin–orbit coupling brings. The real moments on uranium, and their order, may be quite different, or they may vanish.", "In our tests on UO₂, CeO₂ and CeF₃, the gap in r²SCAN+U was about 1 to 3 eV too narrow (against the measured gaps in Chen and Kaltsoyannis, J. Phys. Chem. C 126, 11426, 2022; Lukens et al., Chemical Science, 2023; and Itoh et al., Journal of Luminescence, 2009).", "With spin–orbit coupling a gap in r²SCAN+U is usually too narrow, so it needn't be nearer the real one than the gap without.", "r²SCAN+U can choose the wrong magnetic order, or give one to a crystal that really has none."], "caution": "The crystal's structure or ground state is in some doubt; see the notes after the results.", "structure": {"cell": {"a": 10.142, "c": 11.822}, "sites": [["Na", "6a", 0, 0, 0.25], ["Sr", "18e", 0.3433, 0, 0.25], ["U", "6b", 0, 0, 0], ["O", "36f", 0.0343, 0.1897, 0.3969]], "relaxed_in": "r²SCAN+U (U = 1 eV on uranium)", "starting_structure": "a guess, made by putting other elements into another crystal's structure, and relaxing or resizing it with learned potentials"}, "values": {"mean_charges_e": {"Na": 0.86, "Sr": 1.6, "U": 2.66, "O": -1.38}, "mean_basin_volumes_Å3": {"Na": 8.5, "Sr": 17.6, "U": 14.6, "O": 16.6}}, "ground_state": {"method": "r²SCAN+U", "program": "our DFT code", "energy_above_hull_meV_per_atom": 0, "magnetic_order": "ferromagnetic", "kind_of_order_is_decided_in_this_method": false}, "notes_on_the_results": {"notes": ["The remaining notes are on the crystal's structure and ground state.", "The magnetic order is undecided, since the lowest states are too close to rank with confidence.", "The gap depends on the order: in r²SCAN+U and on the same k-points, another state, with opposed spins and no net moment, has a gap that is 0.11 eV wider."]}, "run_times": {"this_property": ["Our DFT code, r²SCAN+U single point with Bader charges (22 atoms, 112 k-points, spin-polarised): 36 s on 16 vCPUs (Intel Xeon)."]}}